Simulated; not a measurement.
{"formula": "Pb3O(BO3)F", "space_group": "Pbcm", "property": "spin–orbit splittings at the band edges", "method": {"name": "r²SCAN with spin–orbit coupling", "program": "dft", "known_error": "In our tests on 11 semiconductors with no atom heavier than tellurium, r²SCAN's split-off energies were typically 5% under the measured ones (in Carrier and Wei, arXiv:cond-mat/0403409), while its gaps are usually too narrow, and its spin splittings have had only one test against measurement (Sakano et al., arXiv:1205.3005)."}, "notes": ["The bands, and so the gap, were made self-consistent with spin–orbit coupling, with no atom moved.", "The crystal has an inversion, which with time reversal keeps every level twofold, so no band's spins are split.", "The remaining notes are on the crystal's structure and ground state.", "The gap in r²SCAN+rVV10 is typically 20 to 30% too narrow, by our tests.", "With spin–orbit coupling a gap in r²SCAN+rVV10 is usually too narrow, so it needn't be nearer the real one than the gap without."], "caution": "The crystal's structure or ground state is in some doubt; see the notes after the results.", "values": {"r²SCAN_gap_without_the_coupling_eV": 2.62, "r²SCAN_gap_with_the_coupling_eV": 2.49, "valence_top_at": "Γ", "conduction_bottom_at": "Γ", "valence_spin_splitting_meV": 0, "valence_spin_splitting_coefficient_α_eV_Å": 0, "conduction_spin_splitting_meV": 0, "conduction_spin_splitting_coefficient_α_eV_Å": 0}, "structure": {"cell": {"a": 7.541, "b": 6.449, "c": 11.978}, "sites": [["Pb", "4d", 0.1105, 0.0579, 0.25], ["Pb", "8e", 0.3349, 0.5326, 0.1052], ["B", "4c", 0.0237, 0.25, 0], ["O", "4c", 0.2066, 0.25, 0], ["O", "4d", 0.1907, 0.418, 0.25], ["O", "8e", 0.0671, 0.7047, 0.097], ["F", "4d", 0.4324, 0.7978, 0.25]], "relaxed_in": "r²SCAN+rVV10", "starting_structure": "a calculated one from the Materials Project"}, "ground_state": {"method": "r²SCAN+rVV10", "program": "dft", "energy_above_hull_meV_per_atom": 4, "magnetic_order": "none"}, "notes_on_the_results": {"notes": ["Without the coupling, neither edge is a threefold level that lies clear of the other bands, so no split-off energy is given.", "The remaining notes are on the crystal's structure and ground state.", "The ground state's band edges weren't searched for again with spin–orbit coupling, so its gap with that may be too wide."]}, "run_times": {"this_property": ["r²SCAN single point (36 atoms, 18 k-points): 21 s on 4 vCPUs (AMD EPYC).", "r²SCAN single point (36 atoms, 90 k-points): 12 s on 16 vCPUs (AMD EPYC).", "r²SCAN single point with band energies, 3 runs (36 atoms, 18 k-points): from 11 s (bands at 9 k-points) to 22 s (bands at 54 k-points) on 16 vCPUs (AMD EPYC), summing to 44 s.", "r²SCAN+SOC single point with band energies (36 atoms, 18 k-points, with a search for the band edges over many further k-points): 35 s on 16 vCPUs (AMD EPYC).", "Together these used 26 vCPU-minutes."]}}